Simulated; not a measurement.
{"formula": "Mn2ScO4", "space_group": "Imma", "property": "refractive index and optical absorption", "method": {"name": "r²SCAN+U by independent particles, moved to HSE06's gap, without excitons, local fields, phonons or spin–orbit coupling", "program": "dft", "known_error": "We have no test on magnets, and in our tests on 54 other crystals with direct gaps over 1.2 eV, it missed the refractive index measured below the gap by 3% on average."}, "notes": ["The onsets share the error of HSE06's gap. In our tests on 44 magnetic insulators of 3d metals, HSE06 missed the measured gap, mostly an edge of absorption, by 0.7 eV on average, and was usually too wide.", "Coordinates of k are in the reciprocal axes of the conventional cell.", "The remaining notes are on the crystal's structure and ground state.", "In our tests on oxides, the gap in r²SCAN with a U missed measured ones by 0.5 eV on average, and was about as often too wide as too narrow.", "r²SCAN+U can choose the wrong magnetic order, or give one to a crystal that really has none."], "caution": "Some of these results are doubtful; see the notes after them.", "values": {"refractive_index_at_long_wavelengths": 2.13, "electronic_permittivity": 4.53, "refractive_index_at_589_nm": 2.33, "refractive_index_at_589_nm_by_polarisation": {"along a": 2.36, "along b": 2.37, "along c": 2.25}, "birefringence_at_long_wavelengths": 0.176, "birefringence_at_589_nm": 0.122, "abbe_number": null, "onset_of_direct_absorption_at_1_per_μm_eV": 2.36, "onset_above_band_gap_eV": 0.15, "onset_of_direct_absorption_at_10_per_μm_eV": 2.49, "direct_absorption_at_589_nm_per_μm": 0, "efficiency_of_an_ideal_solar_cell_0.5_μm_thick_by_direct_absorption_percent": 14.0}, "structure": {"cell": {"a": 5.908, "b": 6.185, "c": 9.026}, "sites": [["Mn", "4c", 0.25, 0.25, 0.25], ["Mn", "4e", 0, 0.25, 0.6323], ["Sc", "4a", 0, 0, 0], ["O", "8h", 0, 0.0381, 0.2392], ["O", "8i", 0.2322, 0.25, 0.0034]], "relaxed_in": "r²SCAN+U (U = 1.7 eV on Mn)", "starting_structure": "a calculated one from the Materials Project"}, "ground_state": {"method": "r²SCAN+U", "program": "dft", "energy_above_hull_meV_per_atom": 36, "magnetic_order": "antiferromagnetic"}, "notes_on_the_results": {"notes": ["Every transition is moved up by 1.32 eV, which makes the least direct gap 2.36 eV, as in HSE06. The band gap in HSE06 is 2.21 eV, and without phonons nothing is absorbed between the two.", "The transition across r²SCAN+U's least direct gap, at a point near k = (0.51, 0.47, 0.49), is weak: its Kane energy 2|p|²/m is 0.22 eV, as a mean over polarisations (0.02 along a, 0.01 along b and 0.65 along c). No transition at that point up to 3.0 eV higher has a mean Kane energy of 1 eV.", "The polarisations' onsets lie close together: their spread, from where one reaches 1 per μm to where all do, is 0.06 eV.", "Up to 9 eV, the mean ε₂, smoothed by 0.1 eV, has 5 peaks, of which the lowest in energy and the most prominent are 2.5 at 2.6 eV, 1.4 at 3.5 eV, 3.7 at 6.0 eV and 4.3 at 8.1 eV.", "The mean index rises by 0.3446 from 656 to 486 nm, for an Abbe number of 3.9, which doesn't count, since the crystal absorbs at or near those wavelengths.", "Sunlight (AM1.5G) offers 10.4 mA/cm² above the band gap of 2.21 eV, of which a film 500 nm thick on a mirror, with no reflection at its front, absorbs 8.0 by direct transitions. With only the radiative loss of a perfect absorber with that gap, a film's efficiency would be 14.0%. That is as uncertain as the absorption near the edge.", "The shift exceeds the gap that it corrects, so the strength of the absorption near the edge is uncertain. Where that absorption is strong, the index is uncertain too, even at long wavelengths. In a magnet one shift for all transitions is crude, and those within an ion's own shell, which colour many such crystals, are missing. Its magnetic order, with its orbitals, has less symmetry than the given structure, and so adds to any difference between polarisations. Domains, or warmth, would average that part out."]}, "run_times": {"this_property": ["HSE06 single point with band energies (14 atoms, 48 k-points, bands at 3 k-points, spin-polarised): 41 s on 16 vCPUs (AMD EPYC).", "r²SCAN+U single point with independent-particle optics (14 atoms, 245 k-points, 134 bands, k·p interpolation between the k-points, spin-polarised): 81 s on 16 vCPUs (AMD EPYC).", "r²SCAN+U single point with independent-particle optics (14 atoms, 245 k-points, 1 k-point for the optics, 48 empty bands, spin-polarised): 73 s on 16 vCPUs (Intel Xeon).", "Together these used 52 vCPU-minutes."]}}